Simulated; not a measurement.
{"material": "amorphous SiO₂/largely crystalline HfO₂ with an oxide layer of 75% Mo and 25% Sc", "family": "dipole layers between amorphous silica and largely crystalline hafnia", "design": {"dopant": "Sc", "codopant": "Mo", "share": 75}, "added_cations_1e14_per_cm2": {"Mo": 5.44, "Sc": 1.81}, "method": "Learned potentials made this structure. NEP89 quenched the two films, and PET-MAD relaxed them, and then, with every mass set to 25 u, melted the middle of the stack at 5000 K, held it at 3200 K for 4.5 ps, cooled it to 1400 K in 9 ps and then to 100 K, and relaxed it. r²SCAN at 500 eV (PAW, Γ point, dipole correction) then relaxed it for up to 12 steps, towards 0.12 eV/Å. Atoms tagged 0 stayed where the potentials put them, and those tagged 2 moved as one body. The undoped stacks' and crystalline oxides' values were calculated beforehand in the DFT code, with the same PAW files. A threshold shift is the vacuum step of a blank, which is the same stack with a layer of HfO₂, less this stack's.", "check_against_measurements": "This method missed its check: for six elements, differences between mean shifts were 0.32 V off, where 0.25 was allowed and predicting no change gives 0.44. That supports a large change's direction, and not its size. The other quantities are unchecked. No measured shift was compared for Mo. Measured with Sc alone, in other stacks: −0.05 V for a whole film of its oxide, with fixed charge taken out (Adachi et al., ECS Transactions 11(4), 157, 2007).", "limits": "There is no silicon channel, gate metal or fixed charge, and the layer was put at the interface by hand. The potentials have no explicit long-range electrostatics. PET-MAD's energies favour large dipoles more than r²SCAN's do, so it probably exaggerates differences between layers. The slab's free faces can set its gap. The melt's height is fixed by an assumed volume for each oxide, which the added thickness mostly repeats.", "note": "This is one small glass. Its step scatters from glass to glass by 0.6 to 1.2 V, depending on the layer, so only the mean of many is a prediction. A state's shares are as the DFT code divides it among the atoms, and another division would give other shares.", "zero_of_the_shifts": "The blank only adds HfO₂ to HfO₂, which should shift nothing, yet its vacuum step lies 0.26 ± 0.05 V from that of the stack with no layer, for an unknown cause. So the zero of these shifts is unsure by about that much, and those from the blank were mostly more negative than the measured ones. This layer's mean shift is negative from the blank and positive from the stack with no layer, so the calculation doesn't show which way it moves a threshold.", "threshold_shift_of_all_cells_V": {"mean": -0.142, "standard_error": 0.07, "cells": 127, "mean_from_the_stack_with_no_layer": 0.121}, "r2SCAN": {"vacuum_step_hafnia_less_silica_eV": -1.002, "slab_gap_eV": 1.807, "highest_filled_state_shares": {"O": 0.95, "Si": 0.0, "Hf": 0.05, "Mo": 0.0, "Sc": 0.0}, "lowest_empty_state_shares": {"O": 0.36, "Si": 0.01, "Hf": 0.01, "Mo": 0.61, "Sc": 0.0}, "threshold_shift_V": -0.638, "largest_force_left_eV_per_angstrom": 0.114, "dopants": {"Mo": {"effective_coordination_number": 4.0, "oxygen_bond_angstrom": 1.794, "share_of_its_oxygens_on_Si": 0.23, "share_of_its_oxygens_on_Hf": 0.38}, "Sc": {"effective_coordination_number": 5.12, "oxygen_bond_angstrom": 2.058, "share_of_its_oxygens_on_Si": 0.27, "share_of_its_oxygens_on_Hf": 0.55}}, "Si_O_Si_bridges": 44, "oxygens_on_one_Si": 8, "O_O_bonds": 0}, "HSE06_on_that_structure": {"vacuum_step_hafnia_less_silica_eV": -1.079, "slab_gap_eV": 2.829}, "structure_from_the_learned_potentials": {"cell_angstrom": [10.5, 10.5, 30.0], "elements": "O O Si O Si O Si O O O O Si O Si O O Si O O O O O O Si O O O O Si O O O Si Si Si O O Si O O Si O Si O O Si Si O O Si O Si Si O Si Si O O O O O O O O O O O Si O O Si Si O O Hf Hf O O O Hf Hf O O O O Hf Hf O Hf O Hf Hf O O O O O O O Hf Hf O O O O O O O O O Hf Hf O O O Hf Hf O O Hf O Hf O O O O Hf O Hf Hf O Hf Hf O O O O O Hf O Hf O O O O O O Mo O Mo Sc O Mo O O Mo Mo O O O O Sc O O O O O O Mo O O O O", "tags": "00001100111011010101000000110000100001011011001110101111010001100100101011122122111212212221211121221111211112211212122221222111222112221212122111111111111111111111111111111", "positions_angstrom": [[2.664, 7.051, 7.362], [5.564, 3.476, 7.834], [6.219, 0.589, 6.863], [2.446, 10.055, 8.773], [2.576, 5.642, 12.725], [7.856, 10.038, 10.073], [6.163, 3.412, 6.333], [1.375, 8.033, 5.329], [8.165, 5.3, 12.976], [7.596, 6.142, 10.317], [10.31, 7.138, 11.958], [8.824, 4.387, 7.151], [4.15, 5.471, 12.198], [5.542, 2.861, 11.285], [7.292, 1.156, 7.976], [0.967, 5.637, 10.028], [5.41, 6.345, 5.84], [4.075, 6.982, 9.776], [6.736, 7.254, 5.53], [0.075, 10.304, 9.947], [0.376, 8.959, 7.581], [8.032, 5.595, 7.831], [9.531, 3.603, 8.391], [0.558, 3.048, 8.413], [3.46, 4.846, 8.412], [6.916, 9.828, 6.129], [4.903, 2.506, 12.763], [6.056, 1.531, 10.447], [0.179, 8.973, 5.982], [4.008, 6.889, 5.145], [3.392, 2.081, 8.434], [5.607, 4.732, 5.516], [0.609, 4.322, 10.882], [7.649, 8.38, 6.321], [3.836, 6.4, 8.289], [9.908, 4.815, 6.01], [5.872, 1.86, 5.866], [9.231, 0.258, 10.651], [5.21, 6.528, 7.438], [1.406, 8.151, 9.951], [8.01, 4.93, 11.364], [7.77, 8.082, 7.931], [4.069, 6.942, 11.386], [9.628, 7.295, 9.381], [9.162, 8.438, 5.683], [3.307, 0.58, 7.811], [8.189, 6.812, 8.896], [9.212, 0.248, 12.287], [9.506, 4.308, 11.133], [0.934, 4.253, 5.905], [5.97, 9.941, 16.971], [4.21, 3.451, 8.697], [7.336, 1.046, 9.589], [7.621, 7.941, 13.228], [1.021, 9.377, 9.003], [6.225, 8.603, 12.936], [0.987, 2.714, 5.283], [4.442, 3.489, 10.3], [1.383, 4.032, 7.434], [1.86, 5.415, 5.272], [4.829, 0.07, 7.559], [1.03, 3.044, 9.963], [8.719, 1.744, 10.16], [2.594, 0.757, 6.356], [7.766, 3.491, 6.352], [6.817, 3.855, 11.314], [0.278, 0.039, 5.476], [2.464, 6.873, 5.742], [5.226, 7.963, 11.853], [0.528, 1.597, 7.665], [0.331, 7.071, 10.442], [1.073, 1.298, 6.135], [2.295, 5.482, 19.899], [8.534, 0.138, 14.871], [9.446, 5.256, 17.252], [2.412, 8.66, 24.434], [0.942, 8.663, 23.04], [2.358, 10.48, 21.09], [8.912, 8.671, 22.833], [2.414, 1.658, 24.433], [3.648, 8.868, 20.711], [7.75, 4.709, 18.462], [4.648, 7.1, 21.16], [1.266, 10.411, 24.854], [4.226, 9.65, 18.859], [2.413, 5.156, 24.431], [10.33, 3.409, 23.318], [10.017, 3.338, 21.26], [7.667, 5.161, 24.418], [3.711, 6.908, 24.804], [5.076, 6.91, 23.328], [8.86, 1.641, 20.633], [3.71, 10.409, 24.809], [7.486, 1.67, 18.948], [4.981, 1.765, 19.054], [2.373, 1.214, 18.932], [8.913, 1.66, 22.836], [8.74, 9.727, 17.279], [0.945, 5.158, 23.035], [5.074, 10.41, 23.331], [3.997, 5.273, 20.68], [3.377, 4.912, 16.841], [3.763, 1.075, 15.917], [10.18, 1.35, 19.243], [3.658, 8.664, 22.848], [2.04, 8.331, 19.768], [7.695, 6.648, 20.568], [4.593, 3.344, 21.08], [10.406, 3.321, 14.034], [6.188, 8.661, 23.035], [5.077, 3.409, 23.328], [8.884, 4.97, 20.722], [9.978, 8.604, 19.28], [6.19, 1.658, 23.041], [1.563, 4.482, 12.2], [10.332, 6.91, 23.317], [2.993, 0.021, 17.456], [8.963, 6.913, 24.786], [6.52, 10.408, 24.853], [7.665, 8.661, 24.42], [8.916, 5.162, 22.833], [8.514, 8.575, 20.696], [1.266, 3.41, 24.855], [8.962, 10.413, 24.796], [3.662, 1.657, 22.847], [5.711, 7.113, 16.925], [6.338, 3.357, 19.273], [7.597, 10.435, 20.798], [7.668, 1.659, 24.424], [10.328, 10.413, 23.321], [3.71, 3.406, 24.804], [0.8, 10.325, 19.66], [0.826, 6.749, 19.489], [6.19, 5.161, 23.034], [6.521, 3.414, 24.849], [1.269, 6.907, 24.849], [10.17, 6.806, 21.197], [8.961, 3.412, 24.789], [6.278, 0.024, 19.224], [3.662, 5.156, 22.848], [3.645, 1.504, 20.588], [0.944, 1.661, 23.039], [6.522, 6.912, 24.848], [4.977, 0.014, 21.107], [2.558, 7.153, 12.043], [6.536, 10.173, 12.594], [0.717, 4.213, 16.562], [8.92, 4.026, 14.37], [9.488, 5.703, 15.065], [4.726, 2.152, 14.688], [9.317, 7.166, 13.626], [8.489, 3.642, 16.042], [9.935, 8.56, 17.048], [2.835, 3.121, 14.751], [10.036, 8.356, 15.3], [5.201, 8.59, 16.176], [2.23, 4.505, 15.685], [5.434, 3.432, 15.507], [6.931, 8.604, 19.259], [10.135, 5.09, 19.148], [3.462, 8.727, 16.392], [6.83, 6.627, 18.694], [7.901, 2.533, 13.466], [8.531, 7.077, 17.398], [2.28, 5.815, 14.323], [1.085, 9.749, 17.508], [6.09, 1.032, 14.613], [5.332, 5.182, 19.204], [7.824, 0.723, 13.495], [5.388, 8.568, 14.365], [10.05, 10.326, 21.262], [0.502, 6.84, 17.483], [7.467, 3.434, 20.863]]}, "structure_after_r2SCAN": {"cell_angstrom": [10.5, 10.5, 30.0], "elements": "O O Si O Si O Si O O O O Si O Si O O Si O O O O O O Si O O O O Si O O O Si Si Si O O Si O O Si O Si O O Si Si O O Si O Si Si O Si Si O O O O O O O O O O O Si O O Si Si O O Hf Hf O O O Hf Hf O O O O Hf Hf O Hf O Hf Hf O O O O O O O Hf Hf O O O O O O O O O Hf Hf O O O Hf Hf O O Hf O Hf O O O O Hf O Hf Hf O Hf Hf O O O O O Hf O Hf O O O O O O Mo O Mo Sc O Mo O O Mo Mo O O O O Sc O O O O O O Mo O O O O", "tags": "00001100111011010101000000110000100001011011001110101111010001100100101011122122111212212221211121221111211112211212122221222111222112221212122111111111111111111111111111111", "positions_angstrom": [[2.664, 7.051, 7.362], [5.564, 3.476, 7.834], [6.219, 0.589, 6.863], [2.446, 10.055, 8.773], [2.665, 5.727, 12.659], [7.886, 10.016, 10.058], [6.163, 3.412, 6.333], [1.375, 8.033, 5.329], [8.229, 5.263, 12.941], [7.642, 6.156, 10.308], [10.496, 6.99, 11.882], [8.824, 4.387, 7.151], [4.246, 5.532, 12.154], [5.618, 2.867, 11.251], [7.292, 1.156, 7.976], [1.029, 5.586, 9.889], [5.41, 6.345, 5.84], [4.117, 7.013, 9.743], [6.736, 7.254, 5.53], [0.107, 10.258, 9.947], [0.376, 8.959, 7.581], [8.032, 5.595, 7.831], [9.531, 3.603, 8.391], [0.558, 3.048, 8.413], [3.46, 4.846, 8.412], [6.916, 9.828, 6.129], [5.066, 2.546, 12.761], [6.1, 1.518, 10.437], [0.179, 8.973, 5.982], [4.008, 6.889, 5.145], [3.392, 2.081, 8.434], [5.607, 4.732, 5.516], [0.691, 4.329, 10.838], [7.649, 8.38, 6.321], [3.836, 6.4, 8.289], [9.908, 4.815, 6.01], [5.872, 1.86, 5.866], [9.266, 0.225, 10.633], [5.21, 6.528, 7.438], [1.462, 8.105, 9.883], [8.076, 4.93, 11.325], [7.77, 8.082, 7.931], [4.176, 6.999, 11.345], [9.664, 7.268, 9.336], [9.162, 8.438, 5.683], [3.307, 0.58, 7.811], [8.205, 6.814, 8.882], [9.313, 0.212, 12.259], [9.585, 4.322, 11.102], [0.934, 4.253, 5.905], [6.241, 9.78, 16.768], [4.21, 3.451, 8.697], [7.374, 1.027, 9.583], [7.926, 7.955, 12.75], [1.041, 9.354, 8.988], [6.478, 8.562, 12.745], [0.987, 2.714, 5.283], [4.477, 3.474, 10.297], [1.383, 4.032, 7.434], [1.86, 5.415, 5.272], [4.829, 0.07, 7.559], [1.064, 3.016, 9.951], [8.768, 1.712, 10.142], [2.594, 0.757, 6.356], [7.766, 3.491, 6.352], [6.897, 3.852, 11.212], [0.278, 0.039, 5.476], [2.464, 6.873, 5.742], [5.361, 8.011, 11.731], [0.528, 1.597, 7.665], [0.401, 7.008, 10.337], [1.073, 1.298, 6.135], [2.525, 5.254, 19.682], [8.722, 0.136, 14.847], [9.658, 5.067, 17.063], [2.635, 8.411, 24.192], [1.164, 8.414, 22.798], [2.606, 10.224, 20.866], [9.135, 8.422, 22.591], [2.637, 1.409, 24.191], [3.896, 8.623, 20.459], [7.994, 4.506, 18.279], [4.878, 6.851, 20.91], [1.489, 10.162, 24.612], [4.429, 9.423, 18.575], [2.636, 4.907, 24.189], [10.553, 3.16, 23.076], [10.258, 3.101, 21.006], [7.89, 4.912, 24.176], [3.934, 6.66, 24.562], [5.299, 6.661, 23.086], [9.096, 1.409, 20.383], [3.933, 10.16, 24.567], [7.728, 1.454, 18.71], [5.215, 1.53, 18.826], [2.596, 0.977, 18.724], [9.136, 1.411, 22.594], [8.943, 9.562, 17.192], [1.168, 4.91, 22.793], [5.297, 10.161, 23.088], [4.22, 5.024, 20.454], [3.527, 5.01, 16.742], [3.883, 1.047, 15.762], [10.415, 1.085, 19.004], [3.881, 8.415, 22.606], [2.278, 8.105, 19.521], [7.93, 6.418, 20.356], [4.831, 3.096, 20.85], [10.579, 3.155, 13.812], [6.411, 8.412, 22.792], [5.3, 3.16, 23.086], [9.116, 4.733, 20.485], [10.204, 8.352, 19.067], [6.413, 1.409, 22.799], [1.678, 4.553, 12.114], [10.554, 6.661, 23.074], [3.166, -0.173, 17.22], [9.186, 6.664, 24.544], [6.743, 10.159, 24.61], [7.888, 8.412, 24.178], [9.139, 4.913, 22.591], [8.731, 8.35, 20.477], [1.489, 3.161, 24.612], [9.184, 10.164, 24.554], [3.885, 1.408, 22.605], [5.837, 6.933, 16.823], [6.57, 3.122, 19.045], [7.835, 10.213, 20.546], [7.891, 1.41, 24.182], [10.551, 10.164, 23.079], [3.933, 3.157, 24.562], [1.038, 10.069, 19.457], [1.066, 6.526, 19.263], [6.413, 4.912, 22.792], [6.744, 3.165, 24.607], [1.492, 6.658, 24.607], [10.418, 6.56, 20.962], [9.184, 3.163, 24.547], [6.522, -0.198, 18.97], [3.885, 4.907, 22.605], [3.879, 1.264, 20.36], [1.167, 1.412, 22.797], [6.745, 6.663, 24.605], [5.208, -0.24, 20.847], [2.682, 7.25, 12.008], [6.656, 10.172, 12.577], [0.937, 4.036, 16.427], [9.13, 3.913, 14.204], [9.764, 5.553, 14.883], [4.904, 2.15, 14.668], [9.458, 7.074, 13.497], [8.71, 3.486, 15.862], [10.111, 8.381, 16.875], [3.104, 3.226, 14.642], [10.13, 8.242, 15.114], [5.447, 8.416, 16.016], [2.402, 4.554, 15.582], [5.616, 3.36, 15.593], [7.12, 8.368, 19.071], [10.383, 4.878, 18.918], [3.699, 8.65, 16.025], [7.019, 6.399, 18.513], [8.021, 2.508, 13.329], [8.73, 6.89, 17.192], [2.351, 5.883, 14.248], [1.278, 9.514, 17.287], [6.267, 1.014, 14.592], [5.559, 4.934, 18.984], [7.956, 0.698, 13.487], [5.855, 8.28, 14.254], [10.276, 10.073, 21.027], [0.714, 6.661, 17.248], [7.698, 3.2, 20.634]]}, "run_times": ["melt and quench of 2 cells with the learned potential PET-MAD, 64 runs (173 atoms): 3,276 to 6,754 s each on 4 vCPUs (AMD EPYC).", "r²SCAN relaxation, 128 runs (173 atoms): 110 to 1,056 s each on 16 vCPUs (AMD EPYC, Intel Xeon).", "HSE06 single point, 4 runs (173 atoms): 512 to 878 s each on 16 vCPUs (AMD EPYC, Intel Xeon)."]}